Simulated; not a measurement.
{"formula": "K2LaAcO4", "space_group": "P2/m", "property": "orbital make-up of the electronic states", "method": {"name": "r²SCAN, with Löwdin's projections of the states", "program": "our DFT code", "known_error": "In our tests on 61 crystals, our DFT code and VASP agreed within 0.05 eV on a centre and 1 point on a share nine times in ten, but another choice of orbitals often changes a share by 10 to 60% of itself, and typically moves a centre by 0.1 eV, or by 0.3 for an early metal's d and 0.7 for a metal's p."}, "notes": ["Our DFT code projects the states on free atoms' orbitals, made orthogonal by Löwdin's method, and our own script averages over energy, so counts and shares are approximate.", "A shell's centre is the mean energy of the middle 80% of its filled states, over all its element's atoms, and its marks are the means around their 10% and 90% points. Its count includes its share of the bonds, so a formally empty shell has one too.", "What a shell has below the lowest energy that is counted, as in the 2s bands of N, O and F, is left out, so its count can be short.", "Energies are from the valence-band top, and states are counted down to −12 eV, or −17 for K 3p. A shell may have gaps between its marks, so its centre is a mean and needn't be a level. Weight in a distant band can pull a mark far out, and the centre too.", "The shares of the highest filled and the lowest empty state are means over any states that are degenerate with them. Those within 0.3 eV can differ, since a flatter band nearby can outweigh that state.", "The rest of the states lies in shells that aren't named, such as most elements' outer s, or in no orbital, as between the atoms. At the lowest empty state it is so large that the named shells are a poor description. Most metals' empty p shells aren't projected on, so their neighbours' counts and shares take in part of that weight.", "The d shells of La and Ac are wide enough to take in part of the neighbours' states, so their weight in the filled states can be too high.", "The f shell of La is empty in the free atom, so its count is mixed in from other states, and its weight in the filled states depends much on the projection.", "The f shell of Ac is empty in the free atom, so its count is mixed in from other states, and its weight in the filled states depends much on the projection.", "The values leave out spin–orbit coupling.", "The remaining notes are on the crystal's structure and ground state.", "The gap in r²SCAN is typically 20 to 30% too narrow, by our tests.", "With spin–orbit coupling a gap in r²SCAN is usually too narrow, so it needn't be nearer the real one than the gap without."], "values": {"filled_shells": {"K 3p": {"electrons_per_atom": 5.9, "centre_eV": -12.69, "lower_mark_eV": -13.0, "upper_mark_eV": -12.4}, "La 5d": {"electrons_per_atom": 1.2, "centre_eV": -1.51, "lower_mark_eV": -2.0, "upper_mark_eV": -0.6}, "La 4f": {"electrons_per_atom": 0.2, "centre_eV": -0.75, "lower_mark_eV": -1.6, "upper_mark_eV": -0.3}, "Ac 6d": {"electrons_per_atom": 1.1, "centre_eV": -1.49, "lower_mark_eV": -2.0, "upper_mark_eV": -0.6}, "Ac 5f": {"electrons_per_atom": 0.5, "centre_eV": -0.95, "lower_mark_eV": -3.7, "upper_mark_eV": -0.4}, "O 2p": {"electrons_per_atom": 4.9, "centre_eV": -1.05, "lower_mark_eV": -1.9, "upper_mark_eV": -0.3}}, "shares_within_0.3_eV_of_the_valence_band_top_percent": {"O 2p": 87, "Ac 5f": 1, "La 5d": 1, "La 4f": 1, "Ac 6d": 1, "the rest": 9}, "shares_within_0.3_eV_of_the_conduction_band_bottom_percent": {"Ac 6d": 29, "La 5d": 28, "O 2p": 7, "La 4f": 1, "Ac 5f": 1, "the rest": 34}, "shares_of_the_highest_filled_state_percent": {"O 2p": 89, "La 4f": 2, "Ac 5f": 1, "the rest": 9}, "shares_of_the_lowest_empty_state_percent": {"Ac 6d": 21, "La 5d": 11, "O 2p": 5, "the rest": 62}}, "structure": {"cell": {"a": 6.56, "b": 3.785, "c": 6.614, "beta": 109.29}, "sites": [["K", "1a", 0, 0, 0], ["K", "1e", 0.5, 0.5, 0], ["La", "1f", 0, 0.5, 0.5], ["Ac", "1g", 0.5, 0, 0.5], ["O", "2m", 0.2252, 0, 0.6943], ["O", "2n", 0.2606, 0.5, 0.3035]], "relaxed_in": "r²SCAN", "starting_structure": "a calculated one from the Alexandria database"}, "ground_state": {"method": "r²SCAN", "program": "our DFT code", "energy_above_hull_meV_per_atom": 5, "magnetic_order": "none"}, "notes_on_the_results": {"notes": ["The highest energy at which K 3p holds most of the states is −12.37 eV, with no empty range between that and the next filled states."]}, "run_times": {"this_property": ["Our DFT code, r²SCAN single point with density of states (8 atoms, 112 k-points, 1,215-point k-mesh for the density of states): 32 s on 16 vCPUs (Intel Xeon)."]}}